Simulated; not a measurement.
{"formula": "Ti12Ga3Ge", "space_group": "Pmmm", "property": "orbital make-up of the electronic states", "method": {"name": "r²SCAN, with Löwdin's projections of the states", "program": "our DFT code", "known_error": "In our tests on 61 crystals, our DFT code and VASP agreed within 0.05 eV on a centre and 1 point on a share nine times in ten, but another choice of orbitals often changes a share by 10 to 60% of itself, and typically moves a centre by 0.1 eV, or by 0.3 for an early metal's d and 0.7 for a metal's p."}, "notes": ["Our DFT code projects the states on free atoms' orbitals, made orthogonal by Löwdin's method, and our own script averages over energy, so counts and shares are approximate.", "A shell's centre is the mean energy of the middle 80% of its filled states, over all its element's atoms, and its marks are the means around their 10% and 90% points. Its count includes its share of the bonds, so a formally empty shell has one too.", "Energies are from the Fermi level, and states are counted down to −17 eV. A shell may have gaps between its marks, so its centre is a mean and needn't be a level. Weight in a distant band can pull a mark far out, and the centre too.", "Densities of states are of both spins, and are converged to about 5%, except beside narrow peaks and in dips. Those at the Fermi level are averaged over about 0.1 eV, so beside a steep edge they take in its tail.", "The rest of the states lies in shells that aren't named, such as most elements' outer s, or in no orbital, as between the atoms. Most metals' empty p shells aren't projected on, so their neighbours' counts and shares take in part of that weight.", "The remaining notes are on the crystal's structure and ground state.", "r²SCAN can give a metal moments that are too large, or that the real one lacks, and can choose the wrong order."], "caution": "The crystal's structure or ground state is in some doubt; see the notes after the results.", "structure": {"cell": {"a": 5.082, "b": 5.056, "c": 10.099}, "sites": [["Ti", "2m", 0, 0.2499, 0], ["Ti", "2n", 0, 0.2498, 0.5], ["Ti", "2s", 0.5, 0, 0.1231], ["Ti", "2s", 0.5, 0, 0.3738], ["Ti", "4x", 0.2514, 0.5, 0.2515], ["Ga", "1f", 0.5, 0.5, 0], ["Ga", "2q", 0, 0, 0.2507], ["Ge", "1h", 0.5, 0.5, 0.5]], "relaxed_in": "r²SCAN", "starting_structure": "a calculated one from the Alexandria database"}, "values": {"filled_shells": {"Ti 3d": {"electrons_per_atom": 2.9, "centre_eV": -1.35, "lower_mark_eV": -3.4, "upper_mark_eV": -0.3}, "Ga 4s": {"electrons_per_atom": 1.2, "centre_eV": -7.03, "lower_mark_eV": -7.8, "upper_mark_eV": -4.6}, "Ga 4p": {"electrons_per_atom": 2.8, "centre_eV": -2.51, "lower_mark_eV": -4.2, "upper_mark_eV": -1.0}, "Ge 4s": {"electrons_per_atom": 1.4, "centre_eV": -9.4, "lower_mark_eV": -9.8, "upper_mark_eV": -6.7}, "Ge 4p": {"electrons_per_atom": 3.4, "centre_eV": -3.33, "lower_mark_eV": -4.6, "upper_mark_eV": -1.5}}, "states_at_the_fermi_level_per_eV_per_atom": 0.88, "mean_states_per_eV_per_atom_in_ranges_from_the_fermi_level": {"−1.5 to 0 eV": 1.09, "−0.3 to 0 eV": 0.79, "0 to 0.3 eV": 1.22, "0 to 1.5 eV": 0.97}, "shares_at_the_fermi_level_percent": {"Ti 3d": 86, "Ga 4p": 5, "Ge 4p": 1, "the rest": 7}, "states_at_the_fermi_level_per_eV_per_atom_of_its_element": {"Ti 3d": 1.01, "Ga 4s": 0.019, "Ga 4p": 0.24, "Ge 4s": 0.013, "Ge 4p": 0.16}}, "ground_state": {"method": "r²SCAN", "program": "our DFT code", "energy_above_hull_meV_per_atom": 22, "magnetic_order": "ferrimagnetic", "kind_of_order_is_decided_in_this_method": false}, "notes_on_the_results": {"notes": ["Within 1.5 eV of the Fermi level the density of states, per eV and atom and averaged over about 0.1 eV, is highest (1.58) at +0.45 eV. It stays above half of that from −0.18 to +0.88 eV. Within 1.5 eV of the Fermi level it is lowest (0.41) at +1.10 eV.", "The remaining notes are on the crystal's structure and ground state.", "The magnetic order is undecided, since the lowest states are too close to rank with confidence.", "In its magnetic order, a distortion shifts atoms by up to 0.01 Å, which is averaged out in the structure that is given."]}, "run_times": {"this_property": ["Our DFT code, r²SCAN single point with density of states (32 atoms, 112 k-points, 832-point k-mesh for the density of states, spin-polarised): 6.6 min on 16 vCPUs (AMD EPYC)."]}}